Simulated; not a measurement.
{"step": "SiCl2I* → SiCl2* + I*", "face": "Mo₃Si(110)", "about": "Part of a network of reactions for the thermal atomic layer deposition of Mo3Si on itself. The slab was cut from the crystal at rev-vdW-DF2's lattice (a = 4.891 Å), and is 6.7 Å thick, with its lowest 44% of atoms held and Si outermost. In rev-vdW-DF2 it had the lowest surface energy of 15 endings of 5 low-index faces that aren't polar, each in its smallest cell, at chemical potentials midway between those of the film's equilibria with its two neighbouring solids. In rev-vdW-DF2's tests of this slab with Cl, CO and an adatom, a finer k-mesh than the energies' moved an energy of adsorption by up to 0.008 eV (0.5%), a wider cell (where the site was the same) by 0.005 eV (0.3%), and more held layers by 0.05 eV (3.1%), where the percentages are of those energies' mean size.", "method": "Plane-wave PAW DFT in our DFT code. rev-vdW-DF2 made the structures and vibrations, from starts that learned potentials proposed, and r²SCAN+rVV10, optB88-vdW and RPBE are single points on those structures. optB88-vdW is close kin to rev-vdW-DF2, so their agreement shows little, and RPBE has no dispersion, so it binds large fragments too weakly. A star marks what is adsorbed. Each fragment is alone in its cell on a clean face, where a film that grows is crowded and rough. Energies are electronic, with no zero-point energy unless they say so. The slab is Mo48Si24, with its lowest 32 atoms held, in a cell of 1.35 nm² by 22.5 Å, with a dipole correction. Its k-mesh is 2×2 shifted for structures and 3×3 shifted for energies, which are extrapolated from a Gaussian smearing of 0.2 eV. Each energy had a search for lower electronic states. rev-vdW-DF2's also tested for a magnet, and the other methods have spin only where it found one. Wavenumbers are with the slab held still, so by the reduced mass the stretch of a bond to one of its atoms is too low, by up to about half where that atom is much the lighter. Reactants and products are each at their lowest found, and apart, from runs that aren't among those timed here. Atoms count as bonded within 1.22 times the sum of their covalent radii plus 0.1 Å, and hollows of different stacking aren't told apart.", "search": "The learned potential PET-MAD began 18 scans and 40 guesses with the bonds half made, and refined the lowest, which it also tried at 24 other places. Another learned potential climbed from 32 copies of the lowest tops. DFT tried 3 of the lowest paths, and a lower one may exist. Moves between sites and conformers are taken to be faster than the step. One calculator jumped between all these structures, which is the likely cause of any warning on its trajectory's energy.", "known_errors": ["Against 15 barriers of small molecules on Ru, Rh, Ir and NiAl, derived from measurements (three are those of functionals that match molecular beams, one of them RPBE), the mean absolute error was 0.41 eV (46% of the mean size) in rev-vdW-DF2, 0.50 (55%) in r²SCAN+rVV10, 0.35 (39%) in optB88-vdW and 0.16 (18%) in RPBE. On average rev-vdW-DF2 put the 7 from the gas 0.56 eV (77%) too low, the 5 splittings on the surface 0.29 eV (31%) too low and the 3 recombinations 0.28 eV (22%) too high. In rev-vdW-DF2, 29 differences between them of over 0.2 eV (0.87 on average) were 58% off, and 86% had the right sign. So rev-vdW-DF2 missed our pass mark (0.2 eV and 25%, with differences under 50% off and 85% right in sign). RPBE met it. Trends between faces are barely tested. No measured case had a halogen, a precursor or a large ligand, or was on Mo or a silicide.", "A random 162 steps were searched again on PET-MAD alone, about three times as hard and from another seed. In rev-vdW-DF2 its top was over 0.1 eV lower (about 14% of a typical barrier) in 24, and that much higher in 11. Only 10 of the lower ones were converged saddles that lead to the products, and those were at most 0.5 eV lower.", "As a test of the program alone, VASP made r²SCAN+rVV10 single points on the same structures for 1099 steps of smaller fragments without spin. Its barriers differed from our DFT code's by a mean 0.004 eV (0.6% of their mean size), and by at most 0.03."], "outcome": "The top is a saddle that was converged on DFT's forces, with a negative curvature along its mode. DFT relaxations from its two sides gave the structures before and after it. Those could stop at 0.05 eV/Å, so either may be a shelf and no true minimum.", "top_above_the_reactants_eV": {"rev-vdW-DF2": 0.08, "r²SCAN+rVV10": 0.08, "optB88-vdW": 0.1, "RPBE": 0.11, "range": "0.03 eV, of values near zero (0.02 eV without RPBE)"}, "reaction_energy_eV": {"rev-vdW-DF2": 0.0, "r²SCAN+rVV10": -0.05, "optB88-vdW": 0.01, "RPBE": -0.05, "range": "0.06 eV, of values near zero (0.06 eV without RPBE)", "signs": "too near zero to tell"}, "rates": {"about": "By transition-state theory, at kT/h over the highest in free energy of the top and the two sides, with no tunnelling, diffusion or count of equivalent paths. Where two fragments meet, a constant is per site, and is to be multiplied by both coverages. The adsorbate's atoms vibrate harmonically on a rigid slab, with imaginary modes and those under 50 cm⁻¹ raised to that, which understates the entropy of what is loosely bound.", "°C": [200, 300, 400], "forward": {"rev-vdW-DF2_zero_point_change_to_the_top_eV": -0.01, "rev-vdW-DF2_prefactor_over_the_top_at_300_°C_per_s": "3.3e+12", "log10_rate_constant_per_s": {"rev-vdW-DF2": [11.7, 11.9, 12.0], "r²SCAN+rVV10": [11.7, 11.9, 12.0], "optB88-vdW": [11.5, 11.7, 11.8], "RPBE": [11.4, 11.6, 11.7], "range": [0.3, 0.3, 0.3], "range_without_RPBE": [0.2, 0.2, 0.2]}}, "backward": {"rev-vdW-DF2_zero_point_change_to_the_top_eV": -0.01, "rev-vdW-DF2_prefactor_over_the_top_at_300_°C_per_s": "2.8e+12", "log10_rate_constant_per_s": {"rev-vdW-DF2": [11.6, 11.8, 11.9], "r²SCAN+rVV10": [11.2, 11.4, 11.6], "optB88-vdW": [11.6, 11.8, 11.9], "RPBE": [10.8, 11.1, 11.3], "range": [0.8, 0.7, 0.6], "range_without_RPBE": [0.4, 0.4, 0.3]}}}, "in_rev-vdW-DF2": {"apart": {"SiCl2I*": "Cl to 1 Mo; Si to 1 Mo and 1 Si; I to 1 Mo", "SiCl2*": "Cl to 1 Mo; Si to 2 Mo and 1 Si", "I*": "I to 1 Mo and 1 Si"}, "along_the_path": {"before": {"eV_against_the_top_on_the_structures_mesh": -0.08, "parting_Si2–I4_Å": 2.72, "bonded": "Cl to 1 Mo; Si to 1 Mo and 1 Si; I to 1 Mo"}, "top": {"eV_against_the_top_on_the_structures_mesh": 0.0, "parting_Si2–I4_Å": 3.21, "bonded": "Cl to 1 Mo; Si to 1 Mo and 1 Si; I to 1 Mo and 1 Si"}, "after": {"eV_against_the_top_on_the_structures_mesh": -0.04, "parting_Si2–I4_Å": 3.7, "bonded": "Cl to 1 Mo; Si to 2 Mo and 1 Si; I to 1 Mo and 1 Si"}}, "at_the_top": {"bonds_to_the_slab_Å": {"Cl1–Mo(s)": [2.67], "Si2–Mo(s)": [2.41], "Si2–Si(s)": [2.72], "I4–Si(s)": [2.93], "I4–Mo(s)": [2.95]}, "own_bonds_Å": {"Cl1–Si2": 2.19, "Si2–Cl3": 2.07}, "bader_charge_e": -0.51, "bader_charges_e": {"Cl1": -0.69, "Si2": 1.25, "Cl3": -0.72, "I4": -0.35}, "work_function_eV": {"clean": 4.7, "with_it": 4.95}, "d_band_centre_of_the_bonded_atoms_when_clean_eV": -0.28, "largest_move_of_a_slab_atom_Å": 0.14, "wavenumbers_cm-1": "59i 36 45 61 83 103 124 126 172 224 393 527", "structure_Å": "Cl1 0.00 0.00 2.20; Si2 0.34 -2.12 1.76; Cl3 -0.27 -2.99 3.54; I4 3.49 -1.84 2.32; Mo(s) -0.14 0.19 -0.47; Mo(s) 0.68 -2.84 -0.52; Si(s) -1.74 -2.01 0.01; Mo(s) 3.84 -2.62 -0.51; Si(s) 2.25 -0.69 -0.07"}}, "run_times": ["a search for a fragment's poses with the learned potential PET-MAD (76 atoms): 607 s on 16 vCPUs (AMD EPYC).", "a search for a step's saddles with the learned potential PET-MAD (76 atoms): 846 s on 16 vCPUs (AMD EPYC).", "rev-vdW-DF2 search for a saddle and its ends in our DFT code, with the learned potential PET-MAD choosing the steps, 2 runs (76 atoms): 328 to 1,773 s each on 16 vCPUs (AMD EPYC, Intel Xeon).", "rev-vdW-DF2 relaxation of a slab in our DFT code (72 atoms): 31 s on 16 vCPUs (AMD EPYC).", "rev-vdW-DF2 single point on a slab in our DFT code, with a search for lower electronic states, 3 runs (72 to 76 atoms): 19 to 413 s each on 16 vCPUs (AMD EPYC).", "r²SCAN+rVV10 single point on a slab in our DFT code, with a search for lower electronic states, 2 runs (72 to 76 atoms): 95 to 184 s each on 16 vCPUs (AMD EPYC).", "optB88-vdW single point on a slab in our DFT code, with a search for lower electronic states, 2 runs (72 to 76 atoms): 30 to 60 s each on 16 vCPUs (AMD EPYC).", "RPBE single point on a slab in our DFT code, with a search for lower electronic states, 2 runs (72 to 76 atoms): 39 to 61 s each on 16 vCPUs (AMD EPYC).", "searches for saddles and their ends with a learned potential, and not DFT (76 atoms): 20 s on one shared H100.", "rev-vdW-DF2 force constants of an adsorbate by finite differences in our DFT code (76 atoms): 538 s on 16 vCPUs (AMD EPYC)."]}